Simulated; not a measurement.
{"material": "amorphous SiO₂/largely crystalline HfO₂ with an oxide layer of 50% La and 50% Ra", "family": "dipole layers between amorphous silica and largely crystalline hafnia", "design": {"dopant": "La", "codopant": "Ra", "share": 50}, "added_cations_1e14_per_cm2": {"La": 3.63, "Ra": 3.63}, "method": "Learned potentials made this structure. NEP89 quenched the two films, and PET-MAD relaxed them, and then, with every mass set to 25 u, melted the middle of the stack at 5000 K, held it at 3200 K for 4.5 ps, cooled it to 1400 K in 9 ps and then to 100 K, and relaxed it. r²SCAN at 500 eV (PAW, Γ point, dipole correction) then relaxed it for up to 12 steps, towards 0.12 eV/Å. Atoms tagged 0 stayed where the potentials put them, and those tagged 2 moved as one body. The undoped stacks' and crystalline oxides' values were calculated beforehand in the DFT code, with the same PAW files. A threshold shift is the vacuum step of a blank, which is the same stack with a layer of HfO₂, less this stack's.", "check_against_measurements": "This method missed its check: for six elements, differences between mean shifts were 0.32 V off, where 0.25 was allowed and predicting no change gives 0.44. That supports a large change's direction, and not its size. The other quantities are unchecked. No measured shift was compared for Ra.", "limits": "There is no silicon channel, gate metal or fixed charge, and the layer was put at the interface by hand. The potentials have no explicit long-range electrostatics. PET-MAD's energies favour large dipoles more than r²SCAN's do, so it probably exaggerates differences between layers. The slab's free faces can set its gap. The melt's height is fixed by an assumed volume for each oxide, which the added thickness mostly repeats.", "note": "This is one small glass. Its step scatters from glass to glass by 0.6 to 1.2 V, depending on the layer, so only the mean of many is a prediction. A state's shares are as the DFT code divides it among the atoms, and another division would give other shares.", "zero_of_the_shifts": "The blank only adds HfO₂ to HfO₂, which should shift nothing, yet its vacuum step lies 0.26 ± 0.05 V from that of the stack with no layer, for an unknown cause. So the zero of these shifts is unsure by about that much, and those from the blank were mostly more negative than the measured ones.", "threshold_shift_of_all_cells_V": {"mean": -1.103, "standard_error": 0.084, "cells": 127, "mean_from_the_stack_with_no_layer": -0.842}, "r2SCAN": {"vacuum_step_hafnia_less_silica_eV": -1.173, "slab_gap_eV": 3.874, "highest_filled_state_shares": {"O": 0.96, "Si": 0.02, "Hf": 0.0, "La": 0.01, "Ra": 0.0}, "lowest_empty_state_shares": {"O": 0.46, "Si": 0.0, "Hf": 0.53, "La": 0.0, "Ra": 0.0}, "threshold_shift_V": -0.668, "largest_force_left_eV_per_angstrom": 0.261, "dopants": {"La": {"effective_coordination_number": 4.87, "oxygen_bond_angstrom": 2.388, "share_of_its_oxygens_on_Si": 0.53, "share_of_its_oxygens_on_Hf": 0.53}, "Ra": {"effective_coordination_number": 7.0, "oxygen_bond_angstrom": 2.815, "share_of_its_oxygens_on_Si": 0.32, "share_of_its_oxygens_on_Hf": 0.82}}, "Si_O_Si_bridges": 41, "oxygens_on_one_Si": 14, "O_O_bonds": 0}, "structure_from_the_learned_potentials": {"cell_angstrom": [10.5, 10.5, 30.0], "elements": "O Si O Si O O Si Si O Si O Si O O O O Si O O O O Si Si O O O Si O O O O O Si O O O O Si O O O O Si O O Si Si Si O O O Si O O Si O O O O O O Si Si O O O O O Si Si Si Si O Hf O O Hf O O O Hf Hf O O O Hf O Hf O Hf O O Hf O O O O Hf O O O O O Hf Hf O O Hf Hf O O Hf Hf O Hf O O Hf O O O O O O O O Hf O Hf O Hf O O O O O O Hf O O O Hf Hf Hf O La La O La O O O O O O O Ra Ra O Ra Ra La", "tags": "001110000111110001010111100110010101011101101011111100110110000000000011112222222112121111212222121111112121222222222121111222211122121211112111111111111111111111", "positions_angstrom": [[10.264, 2.8, 5.549], [2.263, 7.018, 7.094], [7.604, 5.495, 12.48], [4.959, 8.557, 12.092], [2.562, 5.759, 10.882], [3.798, 2.827, 8.338], [10.419, 5.594, 7.589], [8.931, 3.667, 6.058], [3.517, 6.931, 6.09], [2.483, 1.92, 15.958], [4.501, 1.043, 10.252], [3.512, 2.282, 9.822], [5.05, 5.2, 12.077], [4.002, 7.813, 10.979], [2.628, 7.058, 8.674], [5.298, 7.05, 7.914], [6.586, 6.3, 8.507], [6.435, 2.63, 14.286], [7.691, 7.498, 8.572], [9.096, 6.629, 10.783], [1.378, 5.684, 6.91], [7.512, 1.453, 13.926], [1.272, 1.437, 11.652], [9.151, 2.559, 10.073], [6.524, 0.161, 13.702], [4.754, 1.205, 6.397], [3.985, 2.627, 6.734], [5.856, 9.487, 11.053], [8.281, 1.769, 12.507], [5.816, 10.239, 8.368], [1.142, 0.468, 6.179], [3.908, 3.418, 10.893], [9.658, 3.0, 8.619], [0.371, 0.177, 11.146], [2.437, 2.69, 6.186], [2.792, 4.363, 13.099], [10.167, 6.987, 8.366], [6.528, 4.981, 11.388], [0.498, 2.696, 12.295], [5.871, 7.701, 13.089], [7.506, 3.908, 5.272], [1.434, 8.292, 10.654], [5.84, 0.126, 9.926], [3.308, 9.922, 7.489], [6.808, 3.412, 11.113], [5.055, 7.336, 6.327], [0.495, 9.505, 10.043], [9.072, 7.514, 9.436], [6.408, 5.757, 10.0], [4.031, 9.534, 13.01], [9.465, 9.018, 9.836], [3.49, 4.752, 11.728], [1.452, 8.335, 6.586], [1.031, 9.946, 8.586], [2.657, 7.271, 10.275], [2.031, 1.856, 10.246], [5.306, 8.948, 6.104], [8.918, 7.74, 13.28], [3.634, 1.098, 15.148], [5.923, 6.235, 5.462], [10.247, 4.506, 8.771], [1.723, 9.815, 7.164], [6.281, 4.722, 6.033], [6.855, 5.044, 7.522], [4.933, 3.802, 6.105], [8.547, 2.899, 7.441], [9.44, 5.187, 6.368], [0.447, 2.175, 8.034], [0.943, 2.064, 6.465], [4.836, 10.209, 7.062], [9.028, 6.403, 12.411], [7.887, 2.192, 11.002], [7.943, 8.678, 17.173], [9.368, 4.795, 16.622], [0.653, 6.474, 24.665], [0.648, 8.915, 24.726], [9.402, 2.527, 24.304], [2.398, 6.523, 22.706], [4.148, 6.472, 24.663], [2.4, 1.275, 22.722], [2.399, 7.769, 24.295], [2.562, 2.874, 20.9], [6.634, 7.73, 19.432], [9.399, 9.248, 22.913], [2.878, 6.101, 18.075], [5.902, 2.527, 24.304], [3.959, 7.41, 20.34], [5.866, 1.027, 20.511], [3.056, 2.44, 17.388], [1.926, 4.303, 17.372], [5.896, 6.527, 22.706], [10.253, 5.486, 12.934], [0.652, 5.11, 23.188], [2.4, 3.993, 22.907], [7.65, 8.916, 24.728], [0.65, 3.672, 24.723], [7.902, 5.322, 21.071], [9.399, 7.771, 24.297], [7.349, 10.179, 21.059], [0.966, 7.373, 19.93], [6.88, 2.595, 19.894], [5.928, 5.204, 17.848], [1.219, 1.564, 20.419], [9.563, 6.567, 20.391], [4.15, 10.362, 23.204], [9.163, 8.444, 20.024], [9.402, 6.523, 22.709], [0.776, 4.006, 13.726], [7.651, 10.363, 23.207], [5.901, 3.998, 22.909], [7.651, 1.23, 24.681], [2.4, 2.525, 24.304], [0.65, 10.362, 23.205], [9.404, 3.993, 22.905], [7.653, 5.11, 23.186], [0.653, 1.228, 24.681], [4.148, 8.914, 24.725], [9.676, 1.783, 16.553], [4.151, 1.228, 24.68], [3.881, 4.813, 21.152], [4.201, 2.155, 20.227], [0.577, 5.144, 21.111], [9.898, 3.428, 15.07], [5.901, 9.252, 22.917], [7.653, 3.672, 24.719], [5.9, 1.279, 22.722], [5.899, 7.77, 24.295], [0.207, 3.279, 17.67], [7.132, 6.795, 17.604], [2.137, 3.421, 15.363], [4.15, 5.109, 23.188], [2.399, 9.248, 22.914], [6.151, 0.047, 18.785], [9.401, 1.274, 22.723], [9.231, 0.596, 18.179], [7.648, 6.475, 24.659], [3.031, 7.33, 15.031], [2.396, 6.067, 20.205], [0.692, 5.525, 16.376], [2.96, 9.286, 16.909], [4.149, 3.67, 24.72], [8.029, 9.627, 18.928], [3.68, 7.5, 16.809], [5.534, 8.295, 20.957], [1.118, 1.006, 15.981], [2.309, 9.496, 14.572], [4.554, 1.364, 12.99], [2.269, 0.924, 12.803], [5.931, 4.663, 20.037], [7.134, 1.024, 10.201], [5.624, 7.539, 16.346], [4.428, 10.01, 21.071], [7.972, 6.053, 15.874], [8.897, 5.844, 18.504], [8.222, 3.111, 17.061], [2.12, 4.123, 19.401], [1.963, 9.84, 19.298], [5.82, 1.966, 17.046], [8.518, 0.907, 15.092], [9.476, 2.782, 20.167], [5.519, 5.296, 14.7], [7.432, 8.657, 14.68]]}, "structure_after_r2SCAN": {"cell_angstrom": [10.5, 10.5, 30.0], "elements": "O Si O Si O O Si Si O Si O Si O O O O Si O O O O Si Si O O O Si O O O O O Si O O O O Si O O O O Si O O Si Si Si O O O Si O O Si O O O O O O Si Si O O O O O Si Si Si Si O Hf O O Hf O O O Hf Hf O O O Hf O Hf O Hf O O Hf O O O O Hf O O O O O Hf Hf O O Hf Hf O O Hf Hf O Hf O O Hf O O O O O O O O Hf O Hf O Hf O O O O O O Hf O O O Hf Hf Hf O La La O La O O O O O O O Ra Ra O Ra Ra La", "tags": "001110000111110001010111100110010101011101101011111100110110000000000011112222222112121111212222121111112121222222222121111222211122121211112111111111111111111111", "positions_angstrom": [[10.264, 2.8, 5.549], [2.263, 7.018, 7.094], [7.558, 5.47, 12.427], [4.947, 8.547, 12.0], [2.477, 5.757, 10.864], [3.798, 2.827, 8.338], [10.419, 5.594, 7.589], [8.931, 3.667, 6.058], [3.517, 6.931, 6.09], [2.334, 1.708, 15.897], [4.592, 1.103, 10.263], [3.505, 2.252, 9.822], [4.995, 5.177, 11.994], [3.968, 7.768, 10.946], [2.628, 7.058, 8.674], [5.298, 7.05, 7.914], [6.586, 6.3, 8.507], [6.216, 2.671, 14.132], [7.691, 7.498, 8.572], [9.068, 6.587, 10.724], [1.378, 5.684, 6.91], [7.332, 1.543, 13.78], [1.219, 1.4, 11.652], [9.154, 2.582, 10.068], [6.417, 0.254, 13.374], [4.754, 1.205, 6.397], [3.985, 2.627, 6.734], [5.846, 9.41, 10.931], [8.277, 1.918, 12.498], [5.816, 10.239, 8.368], [1.142, 0.468, 6.179], [3.743, 3.389, 10.936], [9.658, 3.0, 8.619], [0.237, 0.225, 11.091], [2.437, 2.69, 6.186], [2.775, 4.51, 13.155], [10.167, 6.987, 8.366], [6.476, 4.958, 11.34], [0.617, 2.776, 12.225], [5.878, 7.698, 12.974], [7.506, 3.908, 5.272], [1.4, 8.315, 10.642], [5.882, 0.134, 9.92], [3.308, 9.922, 7.489], [6.752, 3.402, 10.987], [5.055, 7.336, 6.327], [0.453, 9.527, 10.034], [9.064, 7.513, 9.421], [6.374, 5.77, 9.98], [4.006, 9.497, 12.922], [9.438, 9.016, 9.808], [3.417, 4.771, 11.729], [1.452, 8.335, 6.586], [1.031, 9.946, 8.586], [2.604, 7.27, 10.27], [2.08, 1.666, 10.241], [5.306, 8.948, 6.104], [8.864, 7.783, 13.144], [3.529, 0.874, 15.18], [5.923, 6.235, 5.462], [10.247, 4.506, 8.771], [1.723, 9.815, 7.164], [6.281, 4.722, 6.033], [6.855, 5.044, 7.522], [4.933, 3.802, 6.105], [8.547, 2.899, 7.441], [9.44, 5.187, 6.368], [0.447, 2.175, 8.034], [0.943, 2.064, 6.465], [4.836, 10.209, 7.062], [8.958, 6.405, 12.346], [7.874, 2.219, 10.969], [8.153, 8.862, 17.024], [9.278, 4.834, 16.35], [0.58, 6.749, 24.347], [0.575, 9.19, 24.409], [9.329, 2.803, 23.986], [2.325, 6.798, 22.388], [4.075, 6.748, 24.345], [2.326, 1.55, 22.404], [2.326, 8.044, 23.977], [2.421, 2.914, 20.63], [6.662, 8.006, 19.246], [9.326, 9.523, 22.595], [2.785, 5.933, 17.761], [5.828, 2.802, 23.986], [3.904, 7.542, 19.702], [5.777, 1.236, 20.198], [2.876, 2.367, 17.293], [1.826, 4.22, 17.089], [5.823, 6.802, 22.388], [10.186, 5.522, 12.882], [0.579, 5.385, 22.87], [2.326, 4.268, 22.589], [7.577, 9.191, 24.41], [0.577, 3.947, 24.405], [7.788, 5.546, 20.762], [9.326, 8.046, 23.979], [7.39, 10.569, 20.777], [0.854, 7.394, 19.349], [6.724, 2.817, 19.498], [5.576, 5.872, 17.604], [1.074, 1.606, 20.235], [9.516, 6.769, 20.087], [4.077, 10.637, 22.886], [9.223, 8.694, 19.824], [9.329, 6.798, 22.392], [0.749, 4.1, 13.727], [7.578, 10.638, 22.889], [5.828, 4.273, 22.591], [7.578, 1.505, 24.363], [2.327, 2.8, 23.987], [0.577, 10.637, 22.887], [9.33, 4.268, 22.587], [7.58, 5.385, 22.868], [0.58, 1.503, 24.363], [4.075, 9.189, 24.407], [9.523, 1.848, 16.342], [4.078, 1.503, 24.362], [3.81, 5.078, 20.832], [4.119, 2.37, 19.968], [0.481, 5.419, 20.825], [9.732, 3.338, 14.846], [5.828, 9.527, 22.599], [7.58, 3.948, 24.401], [5.827, 1.554, 22.404], [5.826, 8.045, 23.977], [0.054, 3.382, 17.425], [7.241, 7.094, 17.348], [2.028, 3.143, 15.178], [4.076, 5.384, 22.87], [2.326, 9.523, 22.596], [6.097, 0.19, 18.524], [9.328, 1.549, 22.406], [9.188, 0.795, 18.064], [7.575, 6.75, 24.341], [3.373, 7.116, 15.16], [2.279, 6.136, 19.782], [0.676, 5.317, 15.759], [2.962, 9.062, 16.89], [4.076, 3.946, 24.403], [7.988, 9.853, 18.785], [4.008, 7.417, 16.956], [5.334, 8.444, 20.613], [0.948, 0.846, 16.023], [2.435, 9.157, 14.625], [4.326, 1.363, 12.969], [2.103, 0.768, 12.834], [5.824, 4.866, 19.715], [7.208, 0.973, 10.211], [5.818, 7.996, 16.122], [4.364, 10.198, 20.77], [7.939, 6.169, 15.672], [8.871, 5.968, 18.223], [8.094, 3.255, 16.839], [1.861, 4.163, 19.18], [1.278, 9.96, 18.735], [5.677, 2.074, 16.822], [8.197, 0.946, 15.044], [9.343, 3.039, 19.9], [5.522, 5.446, 14.572], [7.392, 8.826, 14.472]]}, "run_times": ["melt and quench of 2 cells with the learned potential PET-MAD, 64 runs (162 atoms): 2,928 to 5,736 s each on 4 vCPUs (AMD EPYC, Intel Xeon).", "r²SCAN relaxation, 128 runs (162 atoms): 255 to 2,929 s each on 16 vCPUs (AMD EPYC, Intel Xeon).", "HSE06 single point, 4 runs (162 atoms): 498 to 577 s each on 16 vCPUs (AMD EPYC)."]}